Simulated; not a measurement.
{"formula": "Tl3Sc3PaS8", "space_group": "R-3m", "property": "band gap", "method": {"name": "HSE06, without phonons or spin–orbit coupling", "program": "dft", "known_error": "We have no test on such magnets, and in our tests on four magnetic dioxides of actinides HSE06 missed the measured gap by 0.3 eV on average."}, "notes": ["Whether the gap is direct is judged in the zone of the magnetic cell, which is twice as large as the crystal's primitive cell and folds its bands.", "Spin–orbit coupling, which is left out, may narrow or close this gap.", "In our tests on 202 insulators with thallium, it took 0.15 eV off the gap in the median, and up to 1.0.", "HSE06 with spin–orbit coupling isn't set up here for magnets.", "The remaining notes are on the crystal's structure and ground state.", "Few compounds of Pa have been made, so a missing competing phase is likelier than usual.", "A partly filled 5f shell has several states in r²SCAN, and a calculation can end in one that is up to 0.1 eV per atom above the lowest, with another gap and another ranking of the magnetic orders.", "r²SCAN puts the filled 5f levels of protactinium too high and the empty ones too low, so the real gap may be much wider than r²SCAN's.", "The ground state's band edges weren't searched for again with spin–orbit coupling, so its gap with that may be too wide. The ground state's two gaps alone don't show whether spin–orbit coupling has inverted the bands.", "r²SCAN+rVV10 can choose the wrong magnetic order, or give one to a crystal that really has none."], "caution": "The crystal's structure or ground state is in some doubt; see the notes after the results.", "structure": {"cell": {"a": 7.637, "c": 22.379}, "sites": [["Tl", "9d", 0.5, 0, 0.5], ["Sc", "9e", 0.5, 0, 0], ["Pa", "3a", 0, 0, 0], ["S", "6c", 0, 0, 0.2709], ["S", "18h", 0.1602, 0.8398, 0.602]], "relaxed_in": "r²SCAN+rVV10", "starting_structure": "a calculated one from the Alexandria database"}, "values": {"band_gap_eV": 0.9, "gap_type": "indirect, but nearly direct", "least_direct_gap_eV": 0.93, "band_gap_with_spin_orbit_eV": null, "sizes_of_the_largest_moments_within_atomic_spheres_μB": {"Pa": 0.86}}, "ground_state": {"method": "r²SCAN+rVV10", "program": "dft", "energy_above_hull_meV_per_atom": 38, "band_gap_eV": 0.28, "band_gap_with_spin_orbit_eV": 0.13, "magnetic_order": "antiferromagnetic", "kind_of_order_is_decided_in_this_method": false}, "notes_on_the_results": {"notes": ["The remaining notes are on the crystal's structure and ground state.", "The ground state's moments on protactinium are the spins alone, without the orbital moments that spin–orbit coupling brings. The real moments on protactinium, and their order, may be quite different, or they may vanish.", "The magnetic order is undecided, since the states that were compared may fill their orbitals differently."]}, "run_times": {"this_property": ["HSE06 single point with band energies, 3 runs (30 atoms, 12 k-points, spin-polarised): from 18 min to 32 min (both of those: bands at 6 k-points) on 32 vCPUs (Intel Xeon), summing to 81 min.", "PBEsol+U single point, 2 runs (30 atoms, 6 k-points, spin-polarised): 22 s to 5.5 min each on 4 vCPUs (Intel Xeon).", "PBEsol+U search for the lowest filling of the orbitals (30 atoms, 6 k-points, spin-polarised, light settings): 4.9 min on 4 vCPUs (Intel Xeon).", "Together these used 44 vCPU-hours."]}}